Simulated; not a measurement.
{"step": "Si(CH3)2(N(C(CH3)(NCH3))(CH3))* → Si(CH3)(N(C(CH3)(NCH3))(CH3))* + CH3*", "face": "Ni(111)", "about": "Part of a network of reactions for the thermal atomic layer deposition of Ni on itself. The slab was cut from the crystal at rev-vdW-DF2's lattice (a = 3.497 Å), and is 6.1 Å thick, with its lowest 50% of atoms held. It's a magnet in rev-vdW-DF2, with up to 0.7 μB on an atom, and the learned potentials that proposed its structures take no spin. In rev-vdW-DF2's tests of this slab with Cl, CO and an adatom, a finer k-mesh than the energies' moved an energy of adsorption by up to 0.01 eV (0.8%), a wider cell (where the site was the same) by 0.007 eV (0.4%), and more held layers by 0.01 eV (0.6%), where the percentages are of those energies' mean size. r²SCAN+rVV10 makes the clean slab a stronger magnet than rev-vdW-DF2 does (0.81 μB an atom against 0.65), and can stand apart on it: counted from CH₄ and H₂, it puts a C atom 0.48 eV higher, against at most 0.13 on the pure metals without spin.", "method": "Plane-wave PAW DFT in our DFT code. rev-vdW-DF2 made the structures and vibrations, from starts that learned potentials proposed, and r²SCAN+rVV10, optB88-vdW and RPBE are single points on those structures. optB88-vdW is close kin to rev-vdW-DF2, so their agreement shows little, and RPBE has no dispersion, so it binds large fragments too weakly. A star marks what is adsorbed. Each fragment is alone in its cell on a clean face, where a film that grows is crowded and rough. Energies are electronic, with no zero-point energy unless they say so. The slab is Ni64, with its lowest 32 atoms held, in a cell of 0.85 nm² by 25 Å, with a dipole correction. Its k-mesh is 2×2 shifted for structures and 3×3 shifted for energies, which are extrapolated from a Gaussian smearing of 0.2 eV. Each energy had a search for lower electronic states. rev-vdW-DF2's also tested for a magnet, and the other methods have spin only where it found one. Wavenumbers are with the slab held still, so by the reduced mass the stretch of a bond to one of its atoms is too low, by up to about half where that atom is much the lighter. Reactants and products are each at their lowest found, and apart, from runs that aren't among those timed here. Atoms count as bonded within 1.22 times the sum of their covalent radii plus 0.1 Å, and hollows of different stacking aren't told apart.", "search": "The learned potential PET-MAD began 18 scans and 40 guesses with the bonds half made, and refined the lowest, which it also tried at 24 other places. Another learned potential climbed from 32 copies of the lowest tops. DFT tried 3 of the lowest paths, and a lower one may exist. Moves between sites and conformers are taken to be faster than the step. One calculator jumped between all these structures, which is the likely cause of any warning on its trajectory's energy.", "known_errors": ["Against 15 barriers of small molecules on Ru, Rh, Ir and NiAl, derived from measurements (three are those of functionals that match molecular beams, one of them RPBE), the mean absolute error was 0.41 eV (46% of the mean size) in rev-vdW-DF2, 0.50 (55%) in r²SCAN+rVV10, 0.35 (39%) in optB88-vdW and 0.16 (18%) in RPBE. On average rev-vdW-DF2 put the 7 from the gas 0.56 eV (77%) too low, the 5 splittings on the surface 0.29 eV (31%) too low and the 3 recombinations 0.28 eV (22%) too high. In rev-vdW-DF2, 29 differences between them of over 0.2 eV (0.87 on average) were 58% off, and 86% had the right sign. So rev-vdW-DF2 missed our pass mark (0.2 eV and 25%, with differences under 50% off and 85% right in sign). RPBE met it. Trends between faces are barely tested. No measured case had a halogen, a precursor or a large ligand, or was on Mo or a silicide.", "A random 162 steps were searched again on PET-MAD alone, about three times as hard and from another seed. In rev-vdW-DF2 its top was over 0.1 eV lower (about 14% of a typical barrier) in 24, and that much higher in 11. Only 10 of the lower ones were converged saddles that lead to the products, and those were at most 0.5 eV lower.", "As a test of the program alone, VASP made r²SCAN+rVV10 single points on the same structures for 1099 steps of smaller fragments without spin. Its barriers differed from our DFT code's by a mean 0.004 eV (0.6% of their mean size), and by at most 0.03."], "outcome": "The top is a saddle that was converged on DFT's forces, with a negative curvature along its mode. DFT relaxations from its two sides gave the structures before and after it. Those could stop at 0.05 eV/Å, so either may be a shelf and no true minimum.", "top_above_the_reactants_eV": {"rev-vdW-DF2": 0.74, "r²SCAN+rVV10": 0.68, "optB88-vdW": 0.82, "RPBE": 0.92, "range": "0.24 eV, 30% of their mean size (0.14 eV without RPBE)"}, "reaction_energy_eV": {"rev-vdW-DF2": 0.01, "r²SCAN+rVV10": -0.04, "optB88-vdW": 0.15, "RPBE": 0.11, "range": "0.19 eV, of values near zero (0.19 eV without RPBE)", "signs": "differ"}, "rates": {"about": "By transition-state theory, at kT/h over the highest in free energy of the top and the two sides, with no tunnelling, diffusion or count of equivalent paths. Where two fragments meet, a constant is per site, and is to be multiplied by both coverages. The adsorbate's atoms vibrate harmonically on a rigid slab, with imaginary modes and those under 50 cm⁻¹ raised to that, which understates the entropy of what is loosely bound.", "°C": [200, 300, 400], "forward": {"rev-vdW-DF2_zero_point_change_to_the_top_eV": -0.06, "rev-vdW-DF2_prefactor_over_the_top_at_300_°C_per_s": "3.2e+12", "log10_rate_constant_per_s": {"rev-vdW-DF2": [5.2, 6.5, 7.4], "r²SCAN+rVV10": [5.8, 7.0, 7.9], "optB88-vdW": [4.3, 5.8, 6.8], "RPBE": [3.3, 5.0, 6.1], "range": [2.5, 2.0, 1.8], "range_without_RPBE": [1.5, 1.2, 1.1]}}, "backward": {"rev-vdW-DF2_zero_point_change_to_the_top_eV": 0.04, "rev-vdW-DF2_prefactor_over_the_top_at_300_°C_per_s": "2.4e+12", "log10_rate_constant_per_s": {"rev-vdW-DF2": [4.3, 5.7, 6.7], "r²SCAN+rVV10": [4.3, 5.7, 6.7], "optB88-vdW": [4.8, 6.1, 7.0], "RPBE": [3.4, 4.9, 6.0], "range": [1.4, 1.2, 1.0], "range_without_RPBE": [0.5, 0.4, 0.3]}}}, "in_rev-vdW-DF2": {"apart": {"Si(CH3)2(N(C(CH3)(NCH3))(CH3))*": "N to 1 Ni (×2); Si to 3 Ni", "CH3*": "C to 3 Ni", "Si(CH3)(N(C(CH3)(NCH3))(CH3))*": "N to 1 Ni (×2); Si to 3 Ni"}, "along_the_path": {"before": {"eV_against_the_top_on_the_structures_mesh": -0.72, "parting_Si16–C17_Å": 1.91, "bonded": "N to 1 Ni (×2); Si to 3 Ni"}, "top": {"eV_against_the_top_on_the_structures_mesh": 0.0, "parting_Si16–C17_Å": 2.48, "bonded": "N to 1 Ni (×2); Si to 3 Ni; C to 1 Ni"}, "after": {"eV_against_the_top_on_the_structures_mesh": -0.54, "parting_Si16–C17_Å": 4.07, "bonded": "N to 1 Ni (×2); Si to 3 Ni; C to 3 Ni"}}, "at_the_top": {"bonds_to_the_slab_Å": {"N5–Ni(s)": [1.96], "N11–Ni(s)": [2.18], "Si16–Ni(s)": [2.17, 2.17, 2.45], "C17–Ni(s)": [2.04]}, "own_bonds_Å": {"C1–N5": 1.47, "N5–C6": 1.31, "C6–C7": 1.51, "C6–N11": 1.4, "N11–C12": 1.48, "N11–Si16": 1.89, "Si16–C21": 1.89}, "bader_charge_e": 0.2, "bader_charges_e": {"C1": 0.3, "N5": -1.1, "C6": 0.97, "C7": 0.02, "N11": -1.32, "C12": 0.29, "Si16": 1.83, "C17": -0.29, "C21": -0.69}, "work_function_eV": {"clean": 5.33, "with_it": 3.23}, "d_band_centre_of_the_bonded_atoms_when_clean_eV": -1.46, "moment_of_the_cell_μB": {"clean": 41.45, "with_it": 40.09}, "largest_move_of_a_slab_atom_Å": 0.26, "wavenumbers_cm-1": "134i 52 74 97 106 135 140 155 168 179 193 201 217 230 267 282 303 310 352 367 383 414 434 504 530 626 658 676 686 753 761 797 937 994 1011 1071 1089 1097 1100 1136 1205 1214 1270 1337 1351 1368 1381 1391 1396 1400 1402 1414 1421 1432 1439 1455 1546 2681 2880 2881 2900 2926 2934 2946 2947 2963 2966 2979 3001 3008 3018 3077", "structure_Å": "C1 0.00 0.00 2.79; H2 0.79 -0.77 2.72; H3 -0.89 -0.40 2.28; H4 -0.27 0.17 3.85; N5 0.40 1.24 2.12; C6 1.08 2.12 2.79; C7 1.77 1.80 4.10; H8 1.36 2.39 4.93; H9 1.69 0.73 4.34; H10 2.84 2.04 4.02; N11 1.24 3.42 2.29; C12 2.26 4.26 2.95; H13 2.06 4.40 4.02; H14 3.27 3.83 2.79; H15 2.26 5.25 2.46; Si16 -0.24 4.47 1.76; C17 -2.12 2.88 2.03; H18 -2.49 1.82 1.94; H19 -2.99 3.50 2.32; H20 -1.47 2.80 2.92; C21 -0.72 5.35 3.37; H22 -1.74 5.76 3.23; H23 -0.71 4.70 4.25; H24 -0.04 6.20 3.53; Ni(s) 0.04 1.32 0.19; Ni(s) 1.27 3.49 0.11; Ni(s) -1.36 3.44 0.22; Ni(s) 0.01 5.69 -0.02"}}, "run_times": ["a search for a fragment's poses with the learned potential PET-MAD (88 atoms): 761 s on 16 vCPUs (Intel Xeon).", "a search for a step's saddles with the learned potential PET-MAD (88 atoms): 1,218 s on 16 vCPUs (AMD EPYC).", "rev-vdW-DF2 search for a saddle and its ends in our DFT code, with the learned potential PET-MAD choosing the steps (88 atoms): 3,326 s on 16 vCPUs (Intel Xeon).", "rev-vdW-DF2 relaxation of a slab in our DFT code (64 atoms): 78 s on 16 vCPUs (AMD EPYC).", "rev-vdW-DF2 single point on a slab in our DFT code, with a search for lower electronic states, 3 runs (64 to 88 atoms): 123 to 841 s each on 16 vCPUs (AMD EPYC, Intel Xeon).", "r²SCAN+rVV10 single point on a slab in our DFT code, with a search for lower electronic states, 2 runs (64 to 88 atoms): 806 to 859 s each on 16 vCPUs (AMD EPYC, Intel Xeon).", "optB88-vdW single point on a slab in our DFT code, with a search for lower electronic states, 2 runs (64 to 88 atoms): 463 to 640 s each on 16 vCPUs (Intel Xeon).", "RPBE single point on a slab in our DFT code, with a search for lower electronic states, 2 runs (64 to 88 atoms): 187 to 196 s each on 16 vCPUs (AMD EPYC, Intel Xeon).", "searches for saddles and their ends with a learned potential, and not DFT (88 atoms): 23 s on one shared H100.", "rev-vdW-DF2 force constants of an adsorbate by finite differences in our DFT code, 4 runs (88 atoms): 832 to 1,699 s each on 16 vCPUs (AMD EPYC, Intel Xeon)."]}